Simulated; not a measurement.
{"formula": "Hf2CoNiIr2Al2", "space_group": "P-4m2", "property": "magnetic moments under pressure", "method": {"name": "r²SCAN, from cells of slightly less and more volume with the shape and atoms relaxed, at 0 K", "program": "dft", "known_error": "In our tests of r²SCAN on three strongly magnetic metals, the net moment's fall with pressure was within 12% of the measured one in two of them, but three times too small in YFe₂, and in 29 crystals whose d ln m/d ln V was 1 or more, another meta-GGA found no magnetic order in half, and typically differed by a factor of two in the rest."}, "notes": ["The values leave out spin–orbit coupling.", "The remaining notes are on the crystal's structure and ground state.", "r²SCAN puts the magnetic metals Cr, Fe and Co too low in energy beside many of their compounds, so one that has been made can seem unstable, most of all where that element is among its competing phases.", "r²SCAN can give a metal moments that are too large, or that the real one lacks, and can choose the wrong order."], "structure": {"cell": {"a": 4.382, "c": 6.187}, "sites": [["Hf", "2g", 0, 0.5, 0.2509], ["Co", "1a", 0, 0, 0], ["Ni", "1c", 0.5, 0.5, 0.5], ["Ir", "1b", 0.5, 0.5, 0], ["Ir", "1d", 0, 0, 0.5], ["Al", "2g", 0, 0.5, 0.7522]], "relaxed_in": "r²SCAN", "starting_structure": "a calculated one from the Open Quantum Materials Database"}, "values": {"log_moment_slope_with_log_volume": 1.05, "hydrostatic_bulk_modulus_GPa": 199}, "ground_state": {"method": "r²SCAN", "program": "dft", "energy_above_hull_meV_per_atom": 8, "magnetic_order": "antiferromagnetic"}, "notes_on_the_results": {"notes": ["With 2% less and more volume (steps of 0.02 in ln V), and the shape and atoms relaxed, in the same magnetic order, the pressure changes by +4.15 and −3.81 GPa, which is a bulk modulus of 199 GPa. Each 1% of volume changes a by 0.33% and c by 0.33%.", "The integral of the spin density's size, which is 0.25 μB per atom, changes by −2.10% when squeezed and by +2.09% when stretched, so d ln m/d ln V is 1.05."]}, "run_times": {"this_property": ["r²SCAN relaxation in a fixed cell, 7 runs (16 atoms, 360 k-points, spin-polarised): from 53 s (2 steps) to 94 s (3 steps) on 16 vCPUs (Intel Xeon), summing to 8.2 min."]}}